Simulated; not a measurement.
{"property": "core-level binding energies and their shifts (XPS)", "surface": "bare W(110)", "species": "B2H6 (diborane), after a reaction on the surface. It is split into BH3 (bonded to the surface's W), BH2 (bonded to the surface's W) and H (bonded to the surface's W). Within the adsorbate 3 B–H bonds opened.", "structure_from": "r²SCAN+rVV10 in our DFT code relaxed it, after a search with a learned potential. That search was for the whole adsorbate and met this product on the way, so other products may lie lower, and the barrier to it wasn't calculated. In that functional it lies at -4.10 eV from the clean slab and the free adsorbate.", "series": ["Core levels of the products of the adsorption of B2H6 on the close-packed faces of bare metals, changing the metal", "Core levels of the products of the adsorption of B2H6 on the metals, nitrides and oxides that meet in selective deposition, changing the surface"], "slab": "The slab was cut from the bulk crystal, with 4 atomic layers. The lowest 2 are held at the bulk's places. Here its cell has 64 W, 2 B and 6 H in all, on 1.13 nm², which makes 0.88 of the added species per nm².", "definition": "A binding energy is the energy that takes one electron out of that atom's core shell, with the other electrons relaxed and the nuclei held, as in the main line of an X-ray photoelectron spectrum (XPS). It counts from the Fermi level. For a shift from a gas, the clean face's work function is added. A shift is this line less the other, so that a positive one is a higher binding energy. Its initial-state part is the change in the depth of the shell's Kohn–Sham level without a hole, and its final-state part is the rest, which is negative where the hole is better screened. Satellites, multiplets and vibrations are left out.", "method": "Plane-wave PAW DFT in VASP 6.6.1, in r²SCAN, RPBE and PBEsol, all on that one structure, with a cutoff of 450 eV, real-space projectors, Gaussian smearing of 0.15 eV, a Γ-centred 3×3 mesh, and the Coulomb kernel cut off across the vacuum. The PAW files are W_sv_GW, B and H. Each energy is the difference of two self-consistent total energies, with and without the hole (ΔSCF). The hole is spherical and has no spin, and the rest of the core is frozen. The runs have no spin. The electron goes to the Fermi level. Our own classical correction, for a charge and its mirror image with the calculated dipole, takes out the repulsion of the hole's periodic images. Charges are Bader's, from critic2, and count the hole's own. They're only a rough guide to a shift, since a hole makes its atom's basin swell, and the border between two atoms of one element moves easily. So a species' gain of Bader electrons overstates what the hole draws from the slab, most of all where its atom is bonded to the surface. A bond here is a distance within about 0.4 Å of the sum of two covalent radii.", "scale": "The calculation gives only differences, so each functional is made to match one measured line of each element, which no shift depends on: B 1s at 199.98 eV in BCl3 gas (as given by Beach, 1985); W 4f7/2 at 31.4 eV from the Fermi level in tungsten (as given by the X-Ray Data Booklet).", "known_errors": "Our lab check was on faces of metals, clean and with atoms or small molecules. r²SCAN missed 19 measured shifts of the substrate's own top atoms by 0.07 eV on average, or 20% of their mean size (RPBE by 0.06 eV and PBEsol by 0.06 eV), and by 0.1 at most, and had the right sign in 15 of the 15 of 0.2 eV or more. It missed 34 binding energies by 0.20 eV on average, or 0.05% (RPBE by 0.26 eV and PBEsol by 0.27 eV), and by 0.7 at most. In a change of those from one species or surface to another it missed by 0.29 eV, or 23% of the changes' mean size. That met our own marks. It had no case like this one, with such a species on this sort of substrate, so these values' errors may be larger. On the molecules by which we chose the PAW files, r²SCAN's shifts differed on average from those of all-electron PySCF, whose whole core relaxes, by 0.10 eV for B (3%; 5 molecules; 0.12 eV in the final-state part alone) and 0.07 eV for W (1%; 4 molecules; 0.03 eV in the final-state part alone). In tests on Al, Cu or Ru, a line moved by 0.02 eV on average and 0.07 at most with the holes twice as far apart, at the same coverage (6 holes, in PBEsol); by 0.01 eV on average and 0.02 at most with a finer k-mesh (6 holes, in PBEsol); by 0.04 eV on average and 0.14 at most with a cutoff of 600 eV and exact projectors (6 holes, in r²SCAN). At the top of a tall species the holes' distance moved one by 0.11 eV. No thicker slab of a metal was tested. No shift of a surface species from a free molecule was checked against measurements, and such a one also has the error of the face's vacuum level. The lines are for this coverage, and include the field of the species in the other cells. In three PBEsol tests outside metals, a quarter of the coverage moved a line by 0.14 to 0.37 eV, or 14 to 27% of the species' change to the vacuum level. A line also depends on its structure: bonds 0.02 Å shorter moved one molecule's Hf 4f by 0.22 eV.", "not_calculated": "The lines of 1 further sort of atom in or beside the species.", "substrate": {"about": "Its own lines are of a hole in a supercell of 64 atoms of the bulk crystal, at the slab's calculated lattice. The scales' crystals have lattices of their own, so even a pure metal's line can differ a little from the one that sets its scale.", "binding_energy_eV": {"W 4f7/2": {"r²SCAN": 31.39, "RPBE": 31.39, "PBEsol": 31.39}}, "clean_face's_work_function_eV": {"r²SCAN": 4.92, "RPBE": 4.68, "PBEsol": 4.92}, "work_function_with_the_species_in_r²SCAN_eV": 4.87}, "lines": [{"line": "B 1s", "atom": "B1", "which_is": "B in BH2, bonded to 2 H, and to 4 W of the surface", "atoms_like_it_with_itself": 1, "bond_lengths_ang": {"H": [1.2, 1.31], "surface W": [2.2, 2.27, 2.63, 2.8]}, "height_over_the_clean_face's_outermost_heavy_atom_ang": 1.6, "binding_energy_eV": {"r²SCAN": 188.2, "RPBE": 188.62, "PBEsol": 188.59}, "shifts": [{"from": "free B2H6's B bonded to 4 H and B", "eV": {"r²SCAN": -3.69, "RPBE": -3.8, "PBEsol": -3.5}, "initial-state_part_in_r²SCAN_eV": 0.5, "final-state_part_in_r²SCAN_eV": -4.19}], "in_r²SCAN": {"bader_charge_without_and_with_the_hole_e": [0.46, -0.85], "species'_gain_of_bader_electrons_with_the_hole": 1.17, "correction_for_the_hole's_images_already_included_eV": 0.0}}, {"line": "B 1s", "atom": "B2", "which_is": "B in BH3, bonded to 3 H, and to 3 W of the surface", "atoms_like_it_with_itself": 1, "bond_lengths_ang": {"H": [1.2, 1.34, 1.43], "surface W": [2.26, 2.37, 2.63]}, "height_over_the_clean_face's_outermost_heavy_atom_ang": 1.7, "binding_energy_eV": {"r²SCAN": 188.86, "RPBE": 189.25, "PBEsol": 189.17}, "shifts": [{"from": "free B2H6's B bonded to 4 H and B", "eV": {"r²SCAN": -3.03, "RPBE": -3.17, "PBEsol": -2.92}, "initial-state_part_in_r²SCAN_eV": 0.86, "final-state_part_in_r²SCAN_eV": -3.89}], "in_r²SCAN": {"bader_charge_without_and_with_the_hole_e": [0.79, -0.63], "species'_gain_of_bader_electrons_with_the_hole": 0.99, "correction_for_the_hole's_images_already_included_eV": -0.01}}, {"line": "W 4f7/2", "atom": "W3", "which_is": "surface W bonded to 2 H and 10 W, and to 2 B of the species", "atoms_like_it_with_itself": 1, "bond_lengths_ang": {"H": [1.89, 2.08], "W": "2.73 to 3.19", "species B": [2.37, 2.8]}, "height_over_the_clean_face's_outermost_heavy_atom_ang": 0.1, "binding_energy_eV": {"r²SCAN": 31.44, "RPBE": 31.42, "PBEsol": 31.41}, "shifts": [{"from": "the substrate's own line", "eV": {"r²SCAN": 0.05, "RPBE": 0.03, "PBEsol": 0.02}, "initial-state_part_in_r²SCAN_eV": 0.18, "final-state_part_in_r²SCAN_eV": -0.13}], "in_r²SCAN": {"bader_charge_without_and_with_the_hole_e": [0.39, -0.19], "correction_for_the_hole's_images_already_included_eV": 0.0}}, {"line": "W 4f7/2", "atom": "W4", "which_is": "surface W bonded to H and 10 W", "atoms_like_it_with_itself": 1, "bond_lengths_ang": {"H": [1.94], "W": "2.68 to 3.16"}, "height_over_the_clean_face's_outermost_heavy_atom_ang": 0.0, "binding_energy_eV": {"r²SCAN": 31.2, "RPBE": 31.19, "PBEsol": 31.19}, "shifts": [{"from": "the substrate's own line", "eV": {"r²SCAN": -0.19, "RPBE": -0.2, "PBEsol": -0.2}, "initial-state_part_in_r²SCAN_eV": -0.02, "final-state_part_in_r²SCAN_eV": -0.17}], "in_r²SCAN": {"bader_charge_without_and_with_the_hole_e": [0.08, -0.5], "correction_for_the_hole's_images_already_included_eV": 0.0}}, {"line": "W 4f7/2", "atom": "W5", "which_is": "surface W bonded to H and 10 W, and to 2 B of the species", "atoms_like_it_with_itself": 1, "bond_lengths_ang": {"H": [1.88], "W": "2.70 to 3.23", "species B": [2.2, 2.63]}, "height_over_the_clean_face's_outermost_heavy_atom_ang": 0.1, "binding_energy_eV": {"r²SCAN": 31.38, "RPBE": 31.37, "PBEsol": 31.36}, "shifts": [{"from": "the substrate's own line", "eV": {"r²SCAN": -0.02, "RPBE": -0.02, "PBEsol": -0.03}, "initial-state_part_in_r²SCAN_eV": 0.05, "final-state_part_in_r²SCAN_eV": -0.07}], "in_r²SCAN": {"bader_charge_without_and_with_the_hole_e": [0.34, -0.28], "correction_for_the_hole's_images_already_included_eV": 0.0}}, {"line": "W 4f7/2", "atom": "W6", "which_is": "surface W bonded to H and 10 W, and to B of the species", "atoms_like_it_with_itself": 2, "bond_lengths_ang": {"H": [1.86], "W": "2.70 to 3.19", "species B": [2.26]}, "height_over_the_clean_face's_outermost_heavy_atom_ang": 0.0, "binding_energy_eV": {"r²SCAN": 31.13, "RPBE": 31.14, "PBEsol": 31.14}, "shifts": [{"from": "the substrate's own line", "eV": {"r²SCAN": -0.26, "RPBE": -0.25, "PBEsol": -0.26}, "initial-state_part_in_r²SCAN_eV": -0.18, "final-state_part_in_r²SCAN_eV": -0.08}], "in_r²SCAN": {"bader_charge_without_and_with_the_hole_e": [0.17, -0.45], "range_of_the_like_atoms'_initial-state_shifts_from_this_one_eV": [0.0, 0.18], "correction_for_the_hole's_images_already_included_eV": 0.0}}], "agreement_of_the_functionals": {"shifts_whose_sign_they_agree_on": 4, "shifts_whose_sign_they_disagree_on": 0, "other_shifts_within_0.1_eV_of_zero_in_one_or_more": 2, "their_mean_span": "0.10 eV, or 8% of the shifts' mean size"}, "clean_face's_top_atoms'_binding_energies_in_r²SCAN_eV": ["W bonded to 10 W, 0.0 Å deep: 31.16", "W bonded to 14 W, 2.2 Å deep: 31.40"], "structure": {"about": "In Å, with z along the outward normal. The atoms with lines are numbered, and the rest of the species and the slab's nearest atoms follow.", "cell_ang": [[10.951, 0.0, 0.0], [-3.65, 10.325, 0.0], [0.0, 0.0, 20.0]], "atoms": ["B1 0.00 0.00 0.00", "B2 0.84 -2.66 0.11", "W3 1.94 -1.34 -1.51", "W4 3.79 1.22 -1.61", "W5 -0.79 -1.39 -1.51", "W6 0.10 -3.94 -1.60", "H 2.25 -2.42 0.01", "H 0.71 -2.43 1.28", "H 0.73 -4.00 0.14", "H 0.38 0.34 1.08", "H -1.04 -0.75 0.25", "H 2.42 0.42 -0.51", "W 2.89 -3.92 -1.57", "W 1.04 1.27 -1.57", "W -1.68 1.25 -1.59", "W 2.86 -0.04 -3.79", "W 4.69 2.52 -3.78", "W 1.02 -2.63 -3.77", "W -0.80 -5.25 -3.81", "W -2.62 -3.93 -1.63", "W -3.52 -1.36 -1.62", "W 6.53 1.22 -1.62", "W 4.70 -1.37 -1.62", "W 2.85 3.81 -1.62", "W 1.05 -6.53 -1.63", "W -1.70 -2.67 -3.80", "W 0.13 -0.06 -3.77", "W 5.60 -0.06 -3.78", "W 1.94 -5.22 -3.77", "W 1.95 2.53 -3.78", "W 5.60 3.80 -1.64", "W 3.76 -2.63 -3.76", "W -2.60 -0.07 -3.77"]}, "run_times": ["the ground state of a slab in VASP, in PBEsol and then RPBE and then r²SCAN (72 atoms): 3,669 s on 16 vCPUs (Intel Xeon).", "a core hole of a slab in VASP, in PBEsol and then RPBE and then r²SCAN, 6 runs (72 atoms): 5,877 to 9,905 s each on 16 vCPUs (AMD EPYC)."]}